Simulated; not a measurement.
{"property": "hyperfine couplings of a paramagnetic defect, as ESR and ENDOR would see them", "host": "monoclinic ZrO₂", "formula": "ZrO2", "defect": "Ge on a site of Zr next to Ti on a site of Zr", "symbol": "Ge_Zr–Ti_Zr", "charge": 1, "spin_S": "1/2", "method": "Every coupling is calculated by DFT, and not measured, in the plane-wave PAW program VASP 6.6.1 (a patched build), with the tensors as in Szász, Hornos, Marsman and Gali (Phys. Rev. B 88, 075202). Each is under its method's name: the screened hybrid HSE06; DD-PBE0, an unscreened hybrid with a share of 1/ε∞ = 0.206 of exact exchange (with ε∞ from r²SCAN in our DFT code); the meta-GGA r²SCAN; or the GGA PBEsol. With less exact exchange a trapped carrier tends to spread further. The cell has 144 sites, on r²SCAN's lattice from our DFT code, with the Γ point alone, a cutoff of 400 eV and the PAW files Ge_d_GW, O, Ti_sv and Zr_sv_GW. The starting structure and the spin came from an earlier search over sites, shapes and spins, in r²SCAN and HSE06 in our DFT code. HSE06 relaxed it at that spin, aiming at forces under 0.05 eV/Å. Each method was then made self-consistent at that one structure and spin, from HSE06's orbitals. The contact term includes VASP's perturbative term for the core's polarisation at O and Ti, which VASP finds with a GGA's potential in every method. It leaves out the frozen core's polarisation at Ge and Zr. The calculation is scalar-relativistic, with no spin–orbit coupling, and so has no g shift and no orbital term. It has no vibrations either. Nuclear spins, moments and abundances are from EasySpin's table, after Stone (IAEA INDC(NDS)-0658 and 0650).", "lab_check": "For nuclei other than transition-metal guests' own, the method passed its check against 73 measured couplings of 45 centres: HSE06's median error in a coupling's size was 7%, with 65 within 30%. DD-PBE0's was 7%, r²SCAN's 10% and PBEsol's 19%. HSE06's median error in 16 measured quadrupole couplings' sizes was 8%, and 58 of 71 centres had the point group of their source's model. Signs weren't checked, and many of the measured values were read from abstracts or from others' tables. Another 8 measured centres have no finished calculation.", "known_error": "In tests in HSE06 on a few centres, the largest coupling of the atom with the most spin changed by up to 7% in a cell twice as large (5 centres, in SiC, AlN, Si₃N₄ and HfO₂), by up to 3% with a higher cutoff and finer grids (9 centres), and by under 1% when relaxed further (10). In the first two of those tests, weaker couplings changed by up to 11% and 6%. All of those were at the Γ point. For five more centres in smaller cells of InGaZnO₄, In₂O₃ and ZnO, three of them at a mean-value point, the higher cutoff and finer grids changed none by over 4%. In narrower gaps the spin reaches further, and the errors are larger: for Se⁺ in Si, in PBEsol, 512 sites on a mesh changed the nearest Si's coupling by about 20%, and a weaker one by over a factor of two. Each PAW file was tested on a few small radicals or free ions, against all-electron X2C in PySCF in the same functional, with the coupling's operator by our own code. Each isotope below has VASP's error in a for the worst test with s-like spin, and for the worst with pure p or d spin, whose a comes from polarisation alone, where there was such a test. Those errors are percentages of the all-electron HSE06 value, and a positive one lies on the side away from zero. With p or d spin, much of r²SCAN's and PBEsol's difference from HSE06 in a is this error in the core's treatment, so b and the atoms' spins compare the functionals more fairly. The field gradients weren't tested in that way. Quadrupole couplings of B, Zn, Ga, Ge and In may be somewhat off. Searching 61 defects again, with three times the random moves, found a lower state at 7 of their 183 stable charges (4%).", "definitions": "Couplings are for H = S·A·I, with the state's whole spin S, and include the sign of the isotope's magnetic moment. The isotropic part a is the contact term. The axial part b is half of the dipolar principal value of largest size, so an axial tensor has a + 2b along its axis and a − b across it. At g = 2, 28.0 MHz splits a line by 1 mT. Vzz is the electric field gradient's principal value of largest size, and η is |Vxx − Vyy|/|Vzz|. In the methods other than HSE06, b and Vzz are from the principal values whose axes lie nearest to HSE06's. An atom's spin is the net spin, in electrons, of all the space that is nearer to it than to any other atom, so a vacancy's is shared among its neighbours. The parts by angular momentum are those within its PAW sphere, which misses much of a diffuse orbital and can take in some of a neighbour's. Places are in Å from the defect's middle. They and the axes are in the Cartesian frame of the primitive cell below. A small v is a vacancy.", "notes": ["The search met a lower state, at this charge or another, in which the host had rearranged further or another defect had formed. That state wasn't taken as a start.", "A small a of Zr is rough, and wasn't used in finding the point group. The couplings were calculated with VASP's fine grid doubled. "], "structure_in_HSE06": {"in_words": "One Ge lies on a 7-fold site of Zr, with 6 O at 1.86 to 2.29 Å. One Ti lies on a 7-fold site of Zr, with 7 O at 1.84 to 2.44 Å. Those two atoms are 3.99 Å apart.", "atoms_as_element_x_y_z_spin": ["Ge -1.06 -0.24 -1.67 -0.01", "Ti 1.06 0.24 1.67 -0.03", "O 1.97 1.60 0.85 0.00", "O -2.56 0.85 -1.83 0.00", "O -1.90 -1.62 -0.75 0.01", "O -0.23 0.78 -0.32 0.24", "O -1.67 -0.88 -3.35 0.00", "O 2.59 -0.88 1.89 0.02", "O 1.67 0.85 3.43 0.00", "O 0.50 -1.27 -2.29 0.01", "O 0.50 -1.27 0.45 0.72", "O -0.55 1.29 2.44 0.00", "O 0.18 1.33 -2.78 0.00", "O -0.21 -1.39 2.85 0.02"]}, "spin_on_all_atoms_by_element": {"HSE06": {"Ge": -0.01, "O": 1.05, "Ti": -0.03, "Zr": -0.01}, "DD-PBE0": {"Ge": -0.01, "O": 1.05, "Ti": -0.03, "Zr": -0.01}, "r²SCAN": {"Ge": -0.01, "O": 1.05, "Ti": -0.03, "Zr": -0.01}, "PBEsol": {"Ge": 0.0, "O": 1.03, "Ti": -0.03, "Zr": -0.01}}, "isotopes": {"⁴⁷Ti": {"I": "5/2", "γ/2π_MHz/T": -2.404, "Q_barn": 0.302, "natural_abundance_percent": 7.44, "tests_on_radicals": {"with pure d spin": {"all_electron_a_in_HSE06_MHz": 54.8, "VASP's_error_percent": {"HSE06": 21, "r²SCAN": -7}}, "with s-like spin": {"all_electron_a_in_HSE06_MHz": -40.1, "VASP's_error_percent": {"HSE06": -18, "r²SCAN": 28, "PBEsol": -20}}, "VASP's_error_in_b_in_HSE06_percent": 6}}, "⁷³Ge": {"I": "9/2", "γ/2π_MHz/T": -1.49, "Q_barn": -0.19, "natural_abundance_percent": 7.73, "tests_on_radicals": {"with s-like spin": {"all_electron_a_in_HSE06_MHz": -209, "VASP's_error_percent": {"HSE06": -3, "r²SCAN": -4, "PBEsol": 0}}, "with pure p spin": {"all_electron_a_in_HSE06_MHz": -60.2, "VASP's_error_percent": {"HSE06": -12, "r²SCAN": -18, "PBEsol": 1}}, "VASP's_error_in_b_in_HSE06_percent": -1}}, "¹⁷O": {"I": "5/2", "γ/2π_MHz/T": -5.774, "Q_barn": -0.0256, "natural_abundance_percent": 0.038, "tests_on_radicals": {"with s-like spin": {"all_electron_a_in_HSE06_MHz": -275, "VASP's_error_percent": {"HSE06": 3, "r²SCAN": 15, "PBEsol": 6}}, "with pure p spin": {"all_electron_a_in_HSE06_MHz": -58.8, "VASP's_error_percent": {"HSE06": 5, "r²SCAN": 69, "PBEsol": 19}}, "VASP's_error_in_b_in_HSE06_percent": 2}}, "⁹¹Zr": {"I": "5/2", "γ/2π_MHz/T": -3.975, "Q_barn": -0.176, "natural_abundance_percent": 11.22, "tests_on_radicals": {"with pure d spin": {"all_electron_a_in_HSE06_MHz": 241, "VASP's_error_percent": {"HSE06": 16, "r²SCAN": 58}}, "with s-like spin": {"all_electron_a_in_HSE06_MHz": -255, "VASP's_error_percent": {"HSE06": -12, "r²SCAN": -9, "PBEsol": -10}}, "VASP's_error_in_b_in_HSE06_percent": 0}}}, "about_the_shells": "No symmetry was imposed on the runs. The approximate point group has those of the crystal's operations that keep the nearby atoms within 0.07 Å (0.2 Å in a flexible network, if its bonds match), and the main spins and their couplings within 15%, in HSE06 or on a mesh if one was run. Spins and tensors are averaged over it, since the supercell and its k-point often have less symmetry than the defect. Where they split like nuclei by more than that, the group found is too low. A shell is the nuclei of one element that lie about as far from the defect's middle and whose principal values match within about 5% of the largest, by symmetry or by chance. Its values are their mean, and its place, neighbours and axis are those of one of them. Only the defect's own atoms, those with the most spin and the most strongly coupled are given, and none that lies nearly as close to the defect's image in the next cell. The values are for one frozen structure, whose spin can be gathered on fewer atoms than ESR finds. A real centre that hops or tunnels between like distortions shows their average, and one on another of the host's sites may differ.", "approximate_point_group": "C1", "shells": [{"nucleus": "⁴⁷Ti", "count": 1, "role": "the defect's own", "place_Å": "1.06 0.24 1.67", "from_the_nearest_atom_with_the_most_spin_Å": 2.02, "neighbours": "7 O at 1.84 to 2.44 Å", "spin_on_each_atom": {"HSE06": -0.034, "DD-PBE0": -0.032, "r²SCAN": -0.031, "PBEsol": -0.025}, "spin_in_its_sphere_in_HSE06": {"s": -0.002, "p": -0.003, "d": -0.03}, "isotropic_a_MHz": {"HSE06": 4.26, "DD-PBE0": 4.02, "r²SCAN": 5.6, "PBEsol": 2.93}, "core's_part_of_a_in_HSE06_MHz": -1.66, "axial_b_MHz": {"HSE06": -0.32, "DD-PBE0": -0.3, "r²SCAN": -0.28, "PBEsol": -0.14}, "principal_values_in_HSE06_MHz": [4.87, 4.28, 3.62], "quadrupole_coupling_eQVzz/h_MHz": {"HSE06": 25.1, "DD-PBE0": 25.2, "r²SCAN": 25.6, "PBEsol": 24.9}, "η_in_HSE06": 0.93}, {"nucleus": "⁷³Ge", "count": 1, "role": "the defect's own", "place_Å": "-1.06 -0.24 -1.67", "from_the_nearest_atom_with_the_most_spin_Å": 2.82, "neighbours": "5 O at 1.86 to 1.97 Å", "spin_on_each_atom": {"HSE06": -0.005, "DD-PBE0": -0.005, "r²SCAN": -0.005, "PBEsol": -0.004}, "spin_in_its_sphere_in_HSE06": {"s": -0.001, "p": -0.003, "d": -0.001}, "isotropic_a_MHz": {"HSE06": 4.34, "DD-PBE0": 4.33, "r²SCAN": 4.87, "PBEsol": 5.12}, "axial_b_MHz": {"HSE06": 0.15, "DD-PBE0": 0.14, "r²SCAN": 0.17, "PBEsol": 0.13}, "principal_values_in_HSE06_MHz": [4.64, 4.23, 4.15], "axis_of_b_in_HSE06": "0.57 0.62 0.55", "quadrupole_coupling_eQVzz/h_MHz": {"HSE06": -25.7, "DD-PBE0": -25.2, "r²SCAN": -24.1, "PBEsol": -22.8}, "η_in_HSE06": 0.43}, {"nucleus": "¹⁷O", "count": 1, "role": "the one with the most spin in HSE06", "place_Å": "0.50 -1.27 0.45", "neighbours": "1 Ti at 2.02 Å, 2 Zr at 2.23 to 2.35 Å and 1 O at 2.30 Å", "spin_on_each_atom": {"HSE06": 0.718, "DD-PBE0": 0.696, "r²SCAN": 0.66, "PBEsol": 0.569}, "spin_in_its_sphere_in_HSE06": {"s": 0.013, "p": 0.6}, "isotropic_a_MHz": {"HSE06": -61.6, "DD-PBE0": -56.3, "r²SCAN": -96.1, "PBEsol": -35.8}, "core's_part_of_a_in_HSE06_MHz": 96.7, "axial_b_MHz": {"HSE06": -111, "DD-PBE0": -108, "r²SCAN": -103, "PBEsol": -86.4}, "principal_values_in_HSE06_MHz": [-283, 49.7, 48.7], "axis_of_b_in_HSE06": "-0.44 0.65 -0.62", "quadrupole_coupling_eQVzz/h_MHz": {"HSE06": -10.9, "DD-PBE0": -10.5, "r²SCAN": -9.68, "PBEsol": -7.66}, "η_in_HSE06": 0.22}, {"nucleus": "¹⁷O", "count": 1, "place_Å": "-0.23 0.78 -0.32", "from_the_nearest_atom_with_the_most_spin_Å": 2.3, "neighbours": "1 Ge at 1.88 Å, 2 Zr at 2.26 to 2.77 Å and 1 Ti at 2.44 Å", "spin_on_each_atom": {"HSE06": 0.242, "DD-PBE0": 0.253, "r²SCAN": 0.26, "PBEsol": 0.28}, "spin_in_its_sphere_in_HSE06": {"s": 0.008, "p": 0.209}, "isotropic_a_MHz": {"HSE06": -50.9, "DD-PBE0": -48.4, "r²SCAN": -59.6, "PBEsol": -37.5}, "core's_part_of_a_in_HSE06_MHz": 34.3, "axial_b_MHz": {"HSE06": -39.5, "DD-PBE0": -41.0, "r²SCAN": -41.7, "PBEsol": -42.8}, "principal_values_in_HSE06_MHz": [-130, -12.1, -10.7], "axis_of_b_in_HSE06": "-0.39 0.82 -0.42", "quadrupole_coupling_eQVzz/h_MHz": {"HSE06": 5.53, "DD-PBE0": 5.6, "r²SCAN": 5.5, "PBEsol": 5.6}, "η_in_HSE06": 0.46}, {"nucleus": "¹⁷O", "count": 1, "place_Å": "2.10 -3.50 0.84", "from_the_nearest_atom_with_the_most_spin_Å": 2.78, "neighbours": "3 Zr at 2.06 to 2.16 Å", "spin_on_each_atom": {"HSE06": 0.027, "DD-PBE0": 0.028, "r²SCAN": 0.033, "PBEsol": 0.041}, "spin_in_its_sphere_in_HSE06": {"s": 0.001, "p": 0.024}, "isotropic_a_MHz": {"HSE06": -4.85, "DD-PBE0": -4.55, "r²SCAN": -6.39, "PBEsol": -3.45}, "core's_part_of_a_in_HSE06_MHz": 3.93, "axial_b_MHz": {"HSE06": -4.88, "DD-PBE0": -5.05, "r²SCAN": -5.8, "PBEsol": -6.48}, "principal_values_in_HSE06_MHz": [-14.6, 0.09, -0.02], "axis_of_b_in_HSE06": "-0.63 0.78 0.02", "quadrupole_coupling_eQVzz/h_MHz": {"HSE06": -0.56, "DD-PBE0": -0.54, "r²SCAN": -0.49, "PBEsol": -0.56}, "η_in_HSE06": 0.29}, {"nucleus": "¹⁷O", "count": 1, "place_Å": "-0.21 -1.39 2.85", "from_the_nearest_atom_with_the_most_spin_Å": 2.51, "neighbours": "3 Zr at 2.12 to 2.22 Å and 1 Ti at 2.37 Å", "spin_on_each_atom": {"HSE06": 0.017, "DD-PBE0": 0.018, "r²SCAN": 0.022, "PBEsol": 0.026}, "spin_in_its_sphere_in_HSE06": {"s": 0.001, "p": 0.016}, "isotropic_a_MHz": {"HSE06": -5.37, "DD-PBE0": -5.22, "r²SCAN": -6.35, "PBEsol": -4.92}, "core's_part_of_a_in_HSE06_MHz": 2.6, "axial_b_MHz": {"HSE06": -3.46, "DD-PBE0": -3.56, "r²SCAN": -4.09, "PBEsol": -4.48}, "principal_values_in_HSE06_MHz": [-12.3, -1.94, -1.87], "axis_of_b_in_HSE06": "-0.49 0.21 0.84", "quadrupole_coupling_eQVzz/h_MHz": {"HSE06": -0.96, "DD-PBE0": -0.96, "r²SCAN": -0.99, "PBEsol": -0.94}, "η_in_HSE06": 0.5}, {"nucleus": "¹⁷O", "count": 1, "place_Å": "2.59 -0.88 1.89", "from_the_nearest_atom_with_the_most_spin_Å": 2.57, "neighbours": "1 Ti at 1.91 Å and 2 Zr at 2.11 to 2.14 Å", "spin_on_each_atom": {"HSE06": 0.017, "DD-PBE0": 0.017, "r²SCAN": 0.02, "PBEsol": 0.024}, "spin_in_its_sphere_in_HSE06": {"s": 0.001, "p": 0.015}, "isotropic_a_MHz": {"HSE06": -4.47, "DD-PBE0": -4.2, "r²SCAN": -4.84, "PBEsol": -2.97}, "core's_part_of_a_in_HSE06_MHz": 2.5, "axial_b_MHz": {"HSE06": -3.31, "DD-PBE0": -3.37, "r²SCAN": -3.8, "PBEsol": -4.09}, "principal_values_in_HSE06_MHz": [-11.1, -1.39, -0.94], "axis_of_b_in_HSE06": "0.89 0.30 0.35", "quadrupole_coupling_eQVzz/h_MHz": {"HSE06": -1.65, "DD-PBE0": -1.59, "r²SCAN": -1.42, "PBEsol": -1.24}, "η_in_HSE06": 0.13}, {"nucleus": "⁹¹Zr", "count": 1, "place_Å": "-1.31 -2.36 1.19", "from_the_nearest_atom_with_the_most_spin_Å": 2.23, "neighbours": "7 O at 2.02 to 2.32 Å", "spin_on_each_atom": {"HSE06": -0.007, "DD-PBE0": -0.006, "r²SCAN": -0.007, "PBEsol": -0.005}, "spin_in_its_sphere_in_HSE06": {"s": -0.002, "d": -0.006}, "isotropic_a_MHz": {"HSE06": 7.22, "DD-PBE0": 6.62, "r²SCAN": 6.76, "PBEsol": 5.62}, "axial_b_MHz": {"HSE06": -0.75, "DD-PBE0": -0.74, "r²SCAN": -0.77, "PBEsol": -0.76}, "principal_values_in_HSE06_MHz": [8.16, 7.78, 5.73], "axis_of_b_in_HSE06": "0.74 -0.52 -0.43", "quadrupole_coupling_eQVzz/h_MHz": {"HSE06": -29.7, "DD-PBE0": -29.5, "r²SCAN": -29.3, "PBEsol": -28.7}, "η_in_HSE06": 0.51}], "agreement_between_methods": {"about": "Each is against HSE06. The overlap is 1 − Σ|s − s′|/Σ(|s| + |s′|) over all atoms, and is 1 where their spins are the same. The counts and the mean are over the shells above that have a principal value of 5 MHz or more in HSE06, and the mean is of the changes' sizes, in the principal value whose axis lies nearest to that of HSE06's largest. DD-PBE0 has nearly HSE06's share of exact exchange in this host, so their agreement is little test.", "DD-PBE0": {"overlap_of_the_atoms'_spins": 0.98, "shells_with_the_same_sign_of_a": "6 of 6", "same_strongest_shell": true, "mean_change_in_the_largest_principal_value_percent": 2}, "r²SCAN": {"overlap_of_the_atoms'_spins": 0.95, "shells_with_the_same_sign_of_a": "6 of 6", "same_strongest_shell": true, "mean_change_in_the_largest_principal_value_percent": 13}, "PBEsol": {"overlap_of_the_atoms'_spins": 0.86, "shells_with_the_same_sign_of_a": "6 of 6", "same_strongest_shell": true, "mean_change_in_the_largest_principal_value_percent": 13}}, "host_crystal": {"space_group": "P2_1/c", "primitive_cell_Å": ["5.1534 0.0000 -0.0098", "0.0000 5.2249 0.0000", "-0.8617 0.0000 5.2606"], "supercell_matrix": [[-1, -2, -1], [1, -2, 1], [-2, 1, 1]], "nearest_image_Å": 12.5}, "run_times": ["a rough start in PBEsol or PBEsol+U, an HSE06 relaxation, and the couplings in HSE06 and then in the three other methods, in VASP (144 atoms): 9,012 s on 16 vCPUs (AMD EPYC)."]}